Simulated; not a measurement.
{"formula": "Ba2La3Se6", "space_group": "C2/m", "property": "electric field gradients and quadrupole couplings", "method": {"name": "r²SCAN+rVV10", "program": "dft", "known_error": "In our tests on 74 crystals, 83 quadrupole couplings of various elements lay typically 10% from the measured ones, and within 25% four times in five, though small ones can be far off."}, "notes": ["The gradients are for atoms at rest. Vzz is the tensor's principal value of largest size. A coupling is the size of eQVzz/h, for the isotope's tabulated quadrupole moment Q (Stone, IAEA, INDC(NDS)-0833, 2021). A site's number counts its element's sites in the structure's order."], "caution": "Some of these results are doubtful; see the notes after them.", "values": {"sites": {"Ba": {"Vzz_1e21_V_per_m2": -4.71, "asymmetry": 0.01, "isotope": "137Ba", "quadrupole_coupling_size_MHz": 26.9, "highest_NQR_line_MHz": 13.4}, "La1": {"Vzz_1e21_V_per_m2": -3.05, "asymmetry": 0.91, "Vzz_axis": "at 12° to its shortest bond (to Se)", "isotope": "139La", "quadrupole_coupling_size_MHz": 15.2, "highest_NQR_line_MHz": 2.97}, "La2": {"Vzz_1e21_V_per_m2": 2.51, "asymmetry": 0.26, "Vzz_axis": "along c", "isotope": "139La", "quadrupole_coupling_size_MHz": 12.5, "highest_NQR_line_MHz": 2.66}, "Se1": {"Vzz_1e21_V_per_m2": -0.91, "asymmetry": 0.88}, "Se2": {"Vzz_1e21_V_per_m2": -0.94, "asymmetry": 0.61}}}, "structure": {"cell": {"a": 7.594, "b": 13.129, "c": 7.919, "beta": 108.43}, "sites": [["Ba", "4g", 0, 0.1677, 0], ["La", "2c", 0, 0, 0.5], ["La", "4h", 0, 0.3361, 0.5], ["Se", "4i", 0.2551, 0, 0.2735], ["Se", "8j", 0.2387, 0.1683, 0.7223]], "relaxed_in": "r²SCAN+rVV10", "starting_structure": "a calculated one from the Alexandria database"}, "ground_state": {"method": "r²SCAN+rVV10", "program": "dft", "energy_above_hull_meV_per_atom": 62, "magnetic_order": "none"}, "notes_on_the_results": {"notes": ["At Ba, Se1 and Se2, a coarser mesh of k-points may change the gradient by up to a quarter, or by 0.04 × 10²¹ V/m² where it is small.", "Where the asymmetry is near 1, Vzz's sign and axis say little."]}, "run_times": {"this_property": ["r²SCAN+rVV10 single point with electric field gradients, 2 runs (11 atoms): 26 s (256 k-points) and 46 s (525 k-points) on 16 vCPUs (AMD EPYC)."]}}